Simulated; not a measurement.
{"formula": "BaAu2SiSeS3", "space_group": "P1", "property": "Raman spectrum", "method": {"name": "harmonic modes at Γ, from force constants by displacements in r²SCAN+rVV10, and Born charges and Raman tensors by perturbation theory in r²SCAN, with Placzek's formula for a powder's areas at 532 nm and 300 K, off resonance", "program": "The DFT code, with our own scripts for the modes, their symmetries and their areas", "known_error": "In our tests on 40 insulators, half of 110 measured Raman lines were met within 1.4%, and nine in ten within 7%; the line of largest area was the one that is measured strongest in 8 of 10 crystals (whose spectra we took from memory), and no efficiency was set against a measured one."}, "notes": ["Strongest means of largest area. Widths aren't calculated, and a narrow line may stand taller.", "Only a few kinds of bond are examined in naming a mode's motion, so it may also stretch others.", "Stability away from Γ wasn't calculated.", "The values leave out spin–orbit coupling."], "caution": "Some of these results are doubtful; see the notes after them.", "structure": {"cell": {"a": 6.352, "b": 6.367, "c": 6.447, "alpha": 77.94, "beta": 60.27, "gamma": 61.08}, "sites": [["Ba", "1a", 0, 0, 0], ["Au", "1a", 0.4895, 0.3261, 0.6818], ["Au", "1a", 0.5009, 0.692, 0.3294], ["Si", "1a", 0.9874, 0.5014, 0.5129], ["Se", "1a", 0.3658, 0.4876, 0.1703], ["S", "1a", 0.0194, 0.5103, 0.827], ["S", "1a", 0.6451, 0.8274, 0.5206], ["S", "1a", 0.9611, 0.1812, 0.5011]], "relaxed_in": "r²SCAN+rVV10", "starting_structure": "a calculated one from the Open Quantum Materials Database"}, "values": {"lines_allowed_by_symmetry": 21, "strongest_line_cm-1": 52, "strongest_line_percent_of_area": 34, "strongest_line_efficiency_1e-9_per_cm_per_sr": 2000, "total_efficiency_1e-9_per_cm_per_sr": 6000, "lines": [{"frequency_cm-1": 34, "symmetry": "A", "area_percent_of_strongest": null, "kinetic_energy_and_motion": "Ba 54%, Au 28%"}, {"frequency_cm-1": 38, "symmetry": "A", "area_percent_of_strongest": null, "kinetic_energy_and_motion": "Ba 57%, Au 27%"}, {"frequency_cm-1": 52, "symmetry": "A", "area_percent_of_strongest": 100, "kinetic_energy_and_motion": "Au 79%, Ba 19%"}, {"frequency_cm-1": 66, "symmetry": "A", "area_percent_of_strongest": 4, "kinetic_energy_and_motion": "Ba 48%, Au 41%"}, {"frequency_cm-1": 73, "symmetry": "A", "area_percent_of_strongest": 12, "kinetic_energy_and_motion": "Au 85%"}, {"frequency_cm-1": 88, "symmetry": "A", "area_percent_of_strongest": 17, "kinetic_energy_and_motion": "Au 100%"}, {"frequency_cm-1": 100, "symmetry": "A", "area_percent_of_strongest": 4, "kinetic_energy_and_motion": "Se 31%, S 25%, Si 17%"}, {"frequency_cm-1": 124, "symmetry": "A", "area_percent_of_strongest": 1, "kinetic_energy_and_motion": "Se 58%, Ba 32%"}, {"frequency_cm-1": 133, "symmetry": "A", "area_percent_of_strongest": 2, "kinetic_energy_and_motion": "S 58%"}, {"frequency_cm-1": 157, "symmetry": "A", "area_percent_of_strongest": 1, "kinetic_energy_and_motion": "S 79%"}, {"frequency_cm-1": 181, "symmetry": "A", "area_percent_of_strongest": 10, "kinetic_energy_and_motion": "S 84%"}, {"frequency_cm-1": 191, "symmetry": "A", "area_percent_of_strongest": 5, "kinetic_energy_and_motion": "S 46%, Si 20%, Se 17%"}, {"frequency_cm-1": 213, "symmetry": "A", "area_percent_of_strongest": 19, "kinetic_energy_and_motion": "Se 65%, S 22%"}, {"frequency_cm-1": 225, "symmetry": "A", "area_percent_of_strongest": 3, "kinetic_energy_and_motion": "S 70%"}, {"frequency_cm-1": 302, "symmetry": "A", "area_percent_of_strongest": 61, "kinetic_energy_and_motion": "S 90%"}, {"frequency_cm-1": 316, "symmetry": "A", "area_percent_of_strongest": 6, "kinetic_energy_and_motion": "S 81%"}, {"frequency_cm-1": 322, "symmetry": "A", "area_percent_of_strongest": 37, "kinetic_energy_and_motion": "S 81%"}, {"frequency_cm-1": 341, "symmetry": "A", "area_percent_of_strongest": 4, "kinetic_energy_and_motion": "S 81%"}, {"frequency_cm-1": 440, "symmetry": "A", "area_percent_of_strongest": 5, "kinetic_energy_and_motion": "Si 60%, S 35%; stretches Si–S"}, {"frequency_cm-1": 486, "symmetry": "A", "area_percent_of_strongest": 2, "kinetic_energy_and_motion": "Si 62%, S 38%; stretches Si–S"}, {"frequency_cm-1": 504, "symmetry": "A", "area_percent_of_strongest": 2, "kinetic_energy_and_motion": "Si 64%, S 36%; stretches Si–S"}], "optical_modes_by_where_symmetry_allows_them": {"Raman and infrared": "21A"}, "mean_electronic_permittivity": 6.16}, "ground_state": {"method": "r²SCAN+rVV10", "program": "dft", "energy_above_hull_meV_per_atom": 68, "magnetic_order": "none"}, "notes_on_the_results": {"notes": ["Its lines under 50 cm⁻¹ aren't counted among the strongest, in the shares or in the efficiencies. They lie close to the laser's own line, and their areas go nearly as the inverse square of an unsure frequency. As calculated, and in percent of the strongest line above 50 cm⁻¹, those areas are 69 at 34 and 38 at 38 cm⁻¹.", "In the vibration at 52 cm⁻¹, with the largest move of an atom taken as 0.1 Å, the first-order changes of length include −0.04 to +0.04 Å for Ba–S (3.25 to 3.51 Å long, and changing most at 3.45) and −0.02 to +0.03 Å for Ba–Se (3.31 to 3.47 Å long, and changing most at 3.47).", "For the three strongest lines above 50 cm⁻¹, the sites with at least 15% of the kinetic energy are: Au2 (46%), Au1 (33%) and Ba (19%) in the A line at 52 cm⁻¹; S1 (56%) and S3 (27%) in the A line at 302 cm⁻¹; S2 (61%) in the A line at 322 cm⁻¹. An element's sites are numbered in the structure's order.", "With a least direct gap of only 1.52 eV in r²SCAN+rVV10, the Raman strengths are rough, and in our test a gap of 1.2 eV gave ZnO the wrong strongest line. They grow fast as a gap narrows, so any error in the gap shows in them, and a laser of 2.33 eV that is near the real gap, or above it, gives other strengths, by resonance.", "Polar modes are given at their transverse frequencies, with only the Raman area that is scattered within about 15 cm⁻¹ of those. Their longitudinal and oblique waves scatter at other frequencies, up to 519 cm⁻¹, and are left out of the lines, the total and the shares.", "The remaining notes are on the crystal's structure and ground state.", "At its size, the gap in r²SCAN+rVV10 is typically 20 to 40% too narrow, by our tests, and can be under half the real one."]}, "run_times": {"this_property": ["r²SCAN+rVV10 finite-difference Γ-point phonons with their ground state (8 atoms, 120 k-points): 3.4 min on 16 vCPUs (Intel Xeon).", "r²SCAN DFPT permittivity and Born charges with their ground state (8 atoms, 120 k-points, further k-points of its own for the field's response): 79 s on 16 vCPUs (Intel Xeon).", "r²SCAN DFPT Raman tensors and χ⁽²⁾ with their ground state (8 atoms, 4×4×4 k-mesh, 6×6×6 k-mesh for the density and further k-points of its own for the field's response): 12 min on 16 vCPUs (Intel Xeon).", "Together these used 4.4 vCPU-hours."]}}